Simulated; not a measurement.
{"formula": "Ba4Bi3", "space_group": "I-43d", "property": "electron–phonon coupling and superconductivity", "method": {"name": "An attempt at harmonic phonons and their coupling to the electrons by linear response in PBEsol, with spin–orbit coupling, and then at the isotropic Eliashberg equations, with an assumed μ* of 0.13, the conventional value (arXiv:cond-mat/9604124), which we take at the phonons' root mean square energy", "program": "dft"}, "notes": ["The second relaxation and the linear response have no dispersion forces.", "The second relaxation has no spin–orbit coupling.", "It's in PBEsol since we don't run r²SCAN's linear response with spin–orbit coupling.", "The remaining notes are on the crystal's structure and ground state.", "A real form can lie above another if it is made at high pressure or temperature. DFT can also misrank two forms, as r²SCAN puts rutile above anatase, and hcp Co above bcc."], "caution": "Some of these results are doubtful; see the notes after them.", "values": {"electron_phonon_coupling_lambda": null, "superconducting_temperature_K": null}, "structure": {"cell": {"a": 10.593}, "sites": [["Ba", "16c", 0.0734, 0.0734, 0.0734], ["Bi", "12a", 0.375, 0, 0.25]], "relaxed_in": "r²SCAN+rVV10", "starting_structure": "a measured one from the Crystallography Open Database"}, "ground_state": {"method": "r²SCAN+rVV10", "program": "dft", "energy_above_hull_meV_per_atom": 22, "magnetic_order": "none"}, "notes_on_the_results": {"notes": ["No value is given. It is a semimetal or a poor metal, with a plasma energy of 1.2 eV in PBEsol, whose few carriers depend too much on the functional and the mesh.", "The run's numbers follow all the same. They may be far off.", "The DFT code relaxed the crystal again in PBEsol, where its volume is 2.9% smaller. Linear response gave its harmonic phonons and their coupling to the electrons, with spin–orbit coupling, on a mesh that stands for a supercell 18 Å wide. The electrons' smearing of 0.4 eV, with which the phonons were calculated, can hide a weak charge-density wave. For the sums over the Fermi surface, the phonons and their coupling were interpolated onto a much denser mesh.", "Coupling: λ = 0.21, with 0.46 states per eV per atom at PBEsol's Fermi level. The density of states is averaged over much less than 0.1 eV, and a mean over that range differs from it. The phonons that couple have a logarithmic mean of 6.8 meV and a root mean square of 7.7 meV, so λ⟨ω²⟩ = 12 meV². That product goes inversely as the mass of the atoms that move, so it weighs light atoms most, and compares the strength of scattering only between crystals of like masses. The highest phonon is 11.7 meV.", "Phonons under 6.7 meV give half of λ. By wavevector, the 48% of the zone that couples most strongly gives half. The three lowest of the 42 branches give 9%. By the atoms that move, Ba gives 0.11 and Bi gives 0.10.", "Transition: the isotropic Eliashberg equations give none down to 0.1 K with an assumed repulsion of μ* = 0.13, or even 0.10.", "The coupling makes the electrons 1 + λ = 1.21 times as heavy, and with that their heat capacity over the temperature is γ = 9.09 mJ/(mol K²) per formula unit. The bands alone give a plasma energy of E = 1.2 eV and a Fermi speed of v = 0.22 × 10⁶ m/s, in the mean over directions. With no isotropic transition, no gap, penetration depth or coherence length is given.", "With an eighth of the points on the mesh for the Fermi surface, λ comes out 1% lower. The density of states on the mesh for the Fermi surface is 10% below the converged one, so λ is probably about as much too low. The figure that is given for the states at the Fermi level is the converged one, and not the mesh's. The phonons' own mesh wasn't refined.", "The remaining notes are on the crystal's structure and ground state.", "The crystal lies 22 meV per atom above another structure of this formula, one built by analogy with a form of Ba₄P₃, in space group Pbam.", "Spin–orbit coupling takes the ground state's density of states at the Fermi level from 1.05 to 0.56 per eV per atom. So large a change may come from a sharp peak, and is then unreliable."], "on_the_method": {"known_error": "In our tests on 11 heavy superconductors it gave 0.4 to 3.4 times the measured transition temperatures, and typically 0.8 times. Those runs had passed the checks that this one failed."}}, "run_times": {"this_property": ["PBEsol single point (14 atoms, 3×3×3 k-mesh): 9 s on 4 vCPUs (AMD EPYC).", "PBEsol relaxation (14 atoms, 4×4×4 k-mesh, 5 steps): 21 s on 4 vCPUs (AMD EPYC).", "PBEsol relaxation (14 atoms, 6×6×6 k-mesh, 2 steps): 10 s on 16 vCPUs (AMD EPYC).", "PBEsol+SOC DFPT electron–phonon coupling with its ground state, Boltzmann resistivity and Eliashberg equations (14 atoms, 4×4×4 k-mesh, 2×2×2 q-mesh, 10×10×10 fine k- and q-mesh): 51 min on 60 vCPUs (Intel Xeon).", "Together these used 51 vCPU-hours."]}}